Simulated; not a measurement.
{"formula": "TaCo2Ir", "space_group": "P4/mmm", "property": "relaxed structure and formation energy", "method": {"name": "r²SCAN", "program": "dft", "known_error": "On magnetic metals in our tests, it missed measured formation enthalpies by 0.08 eV per atom and volumes by 2% on average. Its competing phases and elements may have used any of our builds. Put on one zero, their energies agreed within 0.13 meV per atom in nine of ten, but about one magnetic run in fifty ended in another state."}, "notes": ["A learned potential took the relaxation's first steps, and DFT finished it. No distortion of lower symmetry was looked for, except any that an order of spins or orbitals brings, so the crystal may be unstable against one.", "The values with spin–orbit coupling rest on a further run, with no atom moved and the spins started along c. All the others leave it out.", "The hull is built from a list of measured and predicted phases of these elements, in the same method. Most of those were relaxed by a learned potential and then loosely by DFT, which in a few left the potential's cell as it was.", "In our tests the cohesive energies of 22 transition metals missed by 0.4 eV per atom on average, and a compound carries its elements' errors in proportion.", "The states at the Fermi level are averaged over about 0.1 eV.", "The formation energy is relative to bcc Ta, ferromagnetic fcc Co (lower in r²SCAN than its usual form) and fcc Ir.", "Our list of phases has no other structure of this formula, so none was compared.", "r²SCAN puts the magnetic metals Cr, Fe and Co too low in energy beside many of their compounds, so one that has been made can seem unstable, most of all where that element is among its competing phases. In our tests, the formation energies of CoSb, Co₂P, Zr₂Co, HfCo₂, FeGe, FeSi and Cr₃Si lay about 0.1 to 0.2 eV per atom above measured ones, but those of Pt's alloys with Cr or Fe (CrPt₃, FePt, FePt₃ and Fe₃Pt) lay about as far below.", "r²SCAN can give a metal moments that are too large, or that the real one lacks, and can choose the wrong order."], "values": {"formation_energy_eV_per_atom": -0.314, "energy_above_hull_meV_per_atom": 12, "cohesive_energy_eV_per_atom": 6.45, "band_gap_eV": 0.0, "states_at_fermi_level_per_eV_per_atom": 0.56, "unenhanced_sommerfeld_coefficient_mJ_per_K2_per_mol_of_atoms": 1.33, "density_g_per_cm3": 15.67, "volume_Å3_per_atom": 13.01, "magnetic_order": "ferromagnetic", "kind_of_order_is_decided_in_this_method": true, "net_moment_μB_per_formula_unit": 1.61, "formation_energy_with_spin_orbit_eV_per_atom": -0.321, "band_gap_with_spin_orbit_eV": 0.0, "states_at_fermi_level_with_spin_orbit_per_eV_per_atom": 0.57, "dimensions_of_bonding": 3, "is_polar": false, "nearest_neighbours_Å": {"Co–Ir": 2.63, "Ta–Co": 2.63}, "neighbours": {"Ta": "8 Co at 2.63 Å and 4 Ir at 2.65 Å [cuboctahedron]", "Co": "4 Ta at 2.63 Å, 4 Ir at 2.63 Å and 4 Co at 2.65 Å [cuboctahedron]", "Ir": "8 Co at 2.63 Å and 4 Ta at 2.65 Å [cuboctahedron]"}, "shortest_distances_of_other_pairs_Å": {"Ta–Ta": 3.69, "Ir–Ir": 3.69}, "lowest_mixture_of_other_formulas": [{"formula": "TaIr", "space_group": "Cmcm", "share_of_atoms": 0.5, "formation_energy_eV_per_atom": -0.652, "structure_is_by_analogy": true}, {"formula": "Co", "share_of_atoms": 0.5}], "energy_above_that_mixture_meV_per_atom": 12}, "structure": {"cell": {"a": 3.754, "c": 3.692}, "sites": [["Ta", "1a", 0, 0, 0], ["Co", "2e", 0, 0.5, 0.5], ["Ir", "1c", 0.5, 0.5, 0]], "relaxed_in": "r²SCAN", "before_relaxation": {"source": "a calculated one from the Alexandria database", "space_group": "P4/mmm", "cell": {"a": 3.765, "c": 3.716}, "sites": [["Ta", "1a", 0, 0, 0], ["Co", "2e", 0, 0.5, 0.5], ["Ir", "1c", 0.5, 0.5, 0]]}}, "notes_on_the_results": {"notes": ["The TaIr in the mixture lies 11 meV per atom below a measured form, which is in space group Pmma (COD 1523600).", "The relaxed crystal is itself among the listed phases, one from Alexandria."]}, "run_times": {"relaxation_and_ground_state": ["The learned potential PET-OMat, first guess at the structure, which DFT may not use (4 atoms): 11 s on 4 vCPUs (AMD EPYC).", "r²SCAN single point, 14 runs: from 4 s (4 atoms, 588 k-points, light settings) to 59 s (8 atoms, 968 k-points, spin-polarised) on 4 vCPUs (AMD EPYC), summing to 3.4 min.", "r²SCAN single point, 3 runs (spin-polarised): from 14 s (16 atoms, 160 k-points, light settings) to 57 s (16 atoms, 1,100 k-points) on 16 vCPUs, summing to 98 s.", "r²SCAN relaxation (4 atoms, 686 k-points, spin-polarised, 6 steps): 16 s on 4 vCPUs (AMD EPYC).", "r²SCAN relaxation, 5 runs (spin-polarised): from 13 s (8 atoms, 384 k-points, 6 steps) to 61 s (4 atoms, 3,888 k-points, 5 steps) on 16 vCPUs, summing to 2.6 min.", "r²SCAN single point (8 atoms, 294 k-points, spin-polarised, light settings): 12 s on 4 vCPUs (AMD EPYC).", "r²SCAN single point with band energies (4 atoms, 4,400 k-points, bands at 356 k-points, spin-polarised): 12 s on 16 vCPUs (AMD EPYC).", "r²SCAN single point with density of states (4 atoms, 2,662 k-points, spin-polarised): 25 s on 4 vCPUs (AMD EPYC).", "r²SCAN+SOC single point with density of states (4 atoms, 2,662 k-points): 27 s on 16 vCPUs (AMD EPYC).", "Together these used 96 vCPU-minutes."]}}